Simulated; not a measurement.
{"formula": "Sr5Cd3", "space_group": "I4/mcm", "property": "Bader charges", "method": {"name": "r²SCAN, with Bader's analysis of the density", "program": "our DFT code", "known_error": "In our tests on over 100 crystals, our DFT code's and VASP's mean charges of an element differed by 0.01 e in the median, and by about 0.3 e at most, in perchlorates, where our DFT code's match a calculation with all the electrons."}, "notes": ["Sites are numbered by element in the order of the structure's list, and are given only where an element's atoms differ by 0.05 e or more.", "A Bader charge is not an oxidation state: in a salt it's usually smaller, and in an alloy it also counts how the atoms share the space.", "Our own script averages the atoms' charges, and gives any maximum of the density on a bond between two like atoms of a non-metal or metalloid to those atoms.", "The remaining notes are on the crystal's structure and ground state.", "r²SCAN can give a metal moments that are too large, or that the real one lacks, and can choose the wrong order."], "caution": "Some of these results are doubtful; see the notes after them.", "structure": {"cell": {"a": 8.737, "c": 16.533}, "sites": [["Sr", "4c", 0, 0, 0], ["Sr", "16l", 0.1699, 0.6699, 0.1472], ["Cd", "4a", 0, 0, 0.25], ["Cd", "8h", 0.3798, 0.8798, 0]], "relaxed_in": "r²SCAN", "starting_structure": "a measured one from the Crystallography Open Database"}, "values": {"mean_charges_e": null}, "ground_state": {"method": "r²SCAN", "program": "our DFT code", "energy_above_hull_meV_per_atom": 3, "magnetic_order": "antiferromagnetic"}, "notes_on_the_results": {"notes": ["A run for this analysis departs from the ground state's: a moment differs by 0.24 μB. So one of the two isn't converged, or they are in different states. For that reason its figures, which follow, don't count as the crystal's values.", "Bader charges, in e, as each element's mean: Sr +1.16 and Cd −1.93.", "Where an element's atoms differ, their charges by site are: Cd1 −2.38 and Cd2 −1.70.", "The atoms' regions have mean volumes, in Å³, of: Sr 27.5 and Cd 59.3."]}, "run_times": {"this_property": ["Our DFT code, r²SCAN single point with Bader charges, 2 runs (32 atoms, 64 k-points, spin-polarised): 3.4 to 3.9 min each on 16 vCPUs (AMD EPYC)."]}}